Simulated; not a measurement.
{"formula": "AuInS2", "space_group": "Pnma", "property": "electric field gradients and quadrupole couplings", "method": {"name": "r²SCAN+rVV10", "program": "dft", "known_error": "These runs use's own PAW data, which differ from the ground state's."}, "notes": ["The gradients are for atoms at rest. Vzz is the tensor's principal value of largest size. A coupling is the size of eQVzz/h, for the isotope's tabulated quadrupole moment Q (Stone, IAEA, INDC(NDS)-0833, 2021). A site's number counts its element's sites in the structure's order.", "Spin–orbit coupling is left out, which can move the gradients at and beside Au and In. In our tests it moved some heavy elements' by next to nothing, and Bi's in Bi₂Se₃ by over half.", "The remaining notes are on the crystal's structure and ground state.", "The gap in r²SCAN+rVV10 is typically 20 to 30% too narrow, by our tests."], "values": {"sites": {"Au": {"Vzz_1e21_V_per_m2": -49.4, "asymmetry": 0.14, "Vzz_axis": "towards a neighbouring S", "isotope": "197Au", "quadrupole_coupling_size_MHz": 654, "highest_NQR_line_MHz": 328}, "In": {"Vzz_1e21_V_per_m2": 14.1, "asymmetry": 0.11, "isotope": "115In", "quadrupole_coupling_size_MHz": 263, "highest_NQR_line_MHz": 43.8}, "S1": {"Vzz_1e21_V_per_m2": -4.88, "asymmetry": 0.38, "isotope": "33S", "quadrupole_coupling_size_MHz": 8.19, "highest_NQR_line_MHz": 4.19}, "S2": {"Vzz_1e21_V_per_m2": 3.84, "asymmetry": 0.58, "isotope": "33S", "quadrupole_coupling_size_MHz": 6.45, "highest_NQR_line_MHz": 3.4}}}, "structure": {"cell": {"a": 7.141, "b": 3.701, "c": 14.681}, "sites": [["Au", "4c", 0.0217, 0.25, 0.1103], ["In", "4c", 0.4275, 0.25, 0.8935], ["S", "4c", 0.2431, 0.25, 0.3116], ["S", "4c", 0.3254, 0.25, 0.06]], "relaxed_in": "r²SCAN+rVV10", "starting_structure": "a calculated one from the Alexandria database"}, "ground_state": {"method": "r²SCAN+rVV10", "program": "dft", "energy_above_hull_meV_per_atom": 86, "magnetic_order": "none"}, "notes_on_the_results": {"notes": ["Among the atoms of Au, Vzz lies along 2 different directions.", "By Löwdin's projections in the DFT code, Au's d orbitals hold 9.68 electrons, and dxy + dx²−y² − (dxz + dyz)/2 − dz² is +0.25, with z along the axis of Vzz. These counts move charge from anions to cations, so they compare only between sites with like neighbours, and to about 0.03 electron. A positive imbalance makes Vzz more positive, but uneven p orbitals, which aren't counted, often outweigh it.", "The gradient at Au is less sure than the known error says. Those of linear gold(I) were 11 to 38% too small, and those of square-planar gold(III) up to 1.9 mm/s off, most of all where the measured one is near zero.", "The remaining notes are on the crystal's structure and ground state.", "The crystal lies 86 meV per atom above another structure of this formula, one from OQMD in space group R-3m."]}, "run_times": {"this_property": ["r²SCAN+rVV10 single point with electric field gradients (16 atoms, 96 k-points): 32 s on 4 vCPUs (Intel Xeon).", "r²SCAN+rVV10 single point (16 atoms, 96 k-points): 63 s on 4 vCPUs (Intel Xeon).", "Together these used 6.3 vCPU-minutes."]}}